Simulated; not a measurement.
{"formula": "MgSeO3", "space_group": "Pnma", "property": "point defect", "of": {"defect": "O vacancy", "site": ["O", "8d", 0.1825, 0.0787, 0.3619]}, "method": {"name": "HSE06 supercell at one k-point, with the atoms held where r²SCAN left them after a search in PBEsol, and corrected for its size", "program": "VASP 6.6.1, with our DFT code for the band gap and the permittivities, and pydefect 0.10.1 for the correction", "known_error": "Seven anion vacancies' levels were 0.5 eV from measured ones on average."}, "notes": ["A charge more negative than −2 would be unusual for this defect, and isn't counted.", "Only the nearest neighbours are listed, so longer bonds may be left out.", "The remaining notes are on the crystal's structure and ground state.", "A real form can lie above another if it is made at high pressure or temperature. DFT can also misrank two forms, as r²SCAN puts rutile above anatase, and hcp Co above bcc.", "The gap in r²SCAN is typically 20 to 30% too narrow, by our tests."], "caution": "Some of these results are doubtful; see the notes after them.", "values": {"host_band_gap_eV": 5.61, "stable_charges": null, "transition_levels": [{"charges": "+2/+1", "above_valence_band_eV": 1.4, "below_conduction_band_eV": 4.21}, {"charges": "+1/0", "above_valence_band_eV": 1.97, "below_conduction_band_eV": 3.64}, {"charges": "0/-2", "above_valence_band_eV": null, "below_conduction_band_eV": null}]}, "structure": {"cell": {"a": 5.933, "b": 7.663, "c": 5.004}, "sites": [["Mg", "4a", 0, 0, 0], ["Se", "4c", 0.0224, 0.25, 0.4819], ["O", "4c", 0.0691, 0.25, 0.8208], ["O", "8d", 0.1825, 0.0787, 0.3619]], "relaxed_in": "r²SCAN", "starting_structure": "a calculated one from the Materials Project"}, "ground_state": {"method": "r²SCAN", "program": "our DFT code", "energy_above_hull_meV_per_atom": 37, "magnetic_order": "none"}, "notes_on_the_results": {"notes": ["Charges from +2 to −4 were calculated, in a supercell of 80 atoms whose images lie 10.0 Å apart. There, at one mean-value k-point, away from Γ, VASP relaxed 21 defect structures with PBEsol, and then, with r²SCAN, the best at each charge that the defect held. A relaxation stops, often at its first step in the second functional, once it is predicted to gain under 4 meV more in the first or 8 meV in the second, and that gain is counted. One that runs out of steps may have up to 50 meV left. The size correction (after Kumagai and Oba) uses a static permittivity of 7.2 to 10.6 by axis. Of two sites it is on the one that is lowest at a charge of +2, by 1.11 eV in PBEsol. Its other charges were started only there, and on another site its levels may differ.", "VASP then ran HSE06 on seven of the defect's structures and on the perfect cell, with the atoms held. Those are the states that were stable in r²SCAN or might become so, and the hybrid hasn't tested any other charge. The valence-band top is the perfect cell's highest level, moved by r²SCAN's step from its k-point to the true top, and the gap of 5.6 eV is HSE06's by our DFT code.", "The study in r²SCAN has these doubts. At a charge of −2, but for the move of the conduction-band bottom to HSE06's, electrons are bound hardly more deeply than in the perfect crystal, if at all, and may lie on the host. So that charge isn't counted. At a charge of −4, but for the move of the conduction-band bottom to HSE06's, electrons are bound hardly more deeply than in the perfect crystal, if at all, and may lie on the host. So that charge isn't counted. Whether a charge more negative than 0 is stable isn't known, since that turns on an energy that this method can't give. The hybrid ran only on its structures, so a level beside a charge of −2 and −4 isn't settled here either.", "As the Fermi level rises through the gap, the defect's charge seems to go from +2 to +1, then 0, then −2, then −4. (+2/+1) lies 1.40 eV above the valence-band top and 4.21 eV below the conduction-band bottom. (+1/0) lies 1.97 eV above the valence-band top and 3.64 eV below the conduction-band bottom. (0/−2) isn't settled, and came out 3.94 eV above the valence-band top and 1.67 eV below the conduction-band bottom. It takes more than one electron at once (negative U), and there the charge −1 lies 0.45 eV higher. (−2/−4) isn't settled, and came out 4.39 eV above the valence-band top and 1.22 eV below the conduction-band bottom. It takes more than one electron at once (negative U), and there the charge −3 lies 0.86 eV higher.", "Counting from the valence-band top, the study from r²SCAN's energies, in the same gap, has (+2/+1) at 1.33 eV; (+1/0) at 1.99 eV; (0/−2) at 3.86 eV; (−2/−4) at 4.26 eV. Not all of that study's levels are settled.", "At a charge of +2, its nearest Se (at first 1.73 Å away) moves about 0.7 Å outwards, and its nearest Mg (at first 2.09 Å away) moves about 0.3 Å outwards. At a charge of +1, with one unpaired electron and 57% of the atoms' spin on one Se, its nearest Se (at first 1.73 Å away) moves about 0.1 Å inwards, and its nearest Mg (at first 2.09 Å away) moves about 0.3 Å outwards. At a charge of 0, its nearest Se (at first 1.73 Å away) moves about 0.35 Å inwards, and its nearest Mg (at first 2.09 Å away) moves about 0.15 Å outwards. At a charge of −2, one O atom nearby moves 1.0 Å away from the site, and then has 2 Mg at 1.91 Å and 1 Se at 2.00 Å. At a charge of −4, one Se atom nearby moves 1.1 Å towards the site, and then has 1 O at 2.11 Å and 1 Se at 2.57 Å, while one other Se atom moves 0.7 Å towards the site.", "At a charge of −2, HSE06 leaves a force of 0.7 eV/Å, net of any in the perfect cell, on an atom, so that state might gain up to some tenths of an eV by relaxing.", "At a charge of −4 the defect has more electrons than its kind usually holds. The extra electrons may be trapped on the host's atoms beside it, and no run shows whether they would be lower if trapped far away.", "HSE06 often makes so wide a gap too narrow, by a few tenths of an eV or, in the widest, by over 2 eV, so levels may lie further from one edge or both than is given, and one just inside the true gap may be missed.", "The remaining notes are on the crystal's structure and ground state.", "The crystal lies 37 meV per atom above another structure of this formula, one built by analogy with a form of NiSeO₃, in space group C2/c."]}, "run_times": {"this_property": ["Our DFT code, r²SCAN single point (20 atoms, 54 k-points): 10 s on 4 vCPUs (AMD EPYC).", "Our DFT code, HSE06 single point with band energies (20 atoms, 24 k-points, bands at 2 k-points): 53 s on 16 vCPUs (AMD EPYC).", "Our DFT code, r²SCAN single point with band energies (20 atoms, 96 k-points, bands at 4 k-points): 14 s on 4 vCPUs (AMD EPYC).", "Our DFT code, r²SCAN DFPT Γ-point phonons, permittivity and Born charges with their ground state (20 atoms, 54 k-points, further k-points of its own for the field's response): 34 s on 16 vCPUs (AMD EPYC).", "pydefect, finite-size charge corrections, 29 runs: 2 to 3 s each on 4 vCPUs (AMD EPYC), summing to 65 s.", "Its runs, timed or not, include those on the perfect crystal, and the semilocal search for the defect's structures."]}}